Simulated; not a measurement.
{"formula": "La4PtS7", "space_group": "C2/m", "property": "band gap", "method": {"name": "HSE06, without phonons or spin–orbit coupling, but for the values that name the coupling", "program": "dft", "known_error": "In our tests on nine compounds of Pd, Pt or Ir without moments, none an oxide, fluoride or chloride, HSE06 missed the measured gap by 0.3 eV on average, either way."}, "notes": ["HSE06's band edges were sought on its k-mesh, at points where the ground state's bands lie at or near their edges, and where its own levels pointed to a narrower gap. So a place that symmetry doesn't fix is usually taken from those bands, and is only rough.", "The change that spin–orbit coupling makes to the gap is from HSE06 made self-consistent with it.", "Coordinates of k are in the reciprocal axes of the conventional cell."], "structure": {"cell": {"a": 15.488, "b": 4.698, "c": 10.883, "beta": 130.85}, "sites": [["La", "4i", 0.2773, 0, 0.6727], ["La", "4i", 0.4112, 0, 0.2196], ["Pt", "2a", 0, 0, 0], ["S", "2b", 0, 0.5, 0], ["S", "4i", 0.0683, 0, 0.2669], ["S", "4i", 0.2198, 0, 0.8638], ["S", "4i", 0.3632, 0, 0.447]], "relaxed_in": "r²SCAN", "starting_structure": "a calculated one from the Open Quantum Materials Database"}, "values": {"band_gap_eV": 0.3, "gap_type": "indirect", "valence_top_at": "zone-boundary point k = (0.5, 0.5, −0.5)", "conduction_bottom_at": "zone-boundary point k = (0, 0, 0.5)", "least_direct_gap_eV": 0.7, "least_direct_gap_at": "near k = (0.71, 0, −0.38)", "band_gap_with_spin_orbit_eV": 0.35, "least_direct_gap_with_spin_orbit_eV": 0.79}, "ground_state": {"method": "r²SCAN", "program": "dft", "energy_above_hull_meV_per_atom": 113, "band_gap_eV": 0.0, "band_gap_with_spin_orbit_eV": 0.0, "magnetic_order": "none"}, "run_times": {"this_property": ["HSE06 single point with band energies, 11 runs (12 atoms): from 18 s (24 k-points, bands at 7 k-points) to 40 s (60 k-points, bands at 10 k-points) on 16 vCPUs (AMD EPYC), summing to 4.6 min.", "HSE06 single point, 3 runs (12 atoms): from 17 s (24 k-points) to 25 s (45 k-points) on 16 vCPUs (AMD EPYC), summing to 67 s.", "r²SCAN+SOC single point with band energies (12 atoms, 108 k-points, with a search for the band edges over many further k-points): 27 s on 16 vCPUs (AMD EPYC).", "HSE06+SOC single point with band energies, 2 runs (12 atoms, 45 k-points): 99 s (bands at 2 k-points) and 1.8 min (bands at 10 k-points) on 32 vCPUs (AMD EPYC).", "Together these used 3.5 vCPU-hours."]}}